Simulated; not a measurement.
{"material": "Pd₃B on Ge(001)", "family": "metallic compounds on silicon and germanium", "design": {"semiconductor": "Ge", "face": "(001)", "contact": "Pd3B"}, "name": "Pd₃B on Ge(001)", "semiconductor": "Ge", "semiconductor_face": "(001)", "contact": "Pd3B", "contact_structure": "relaxed from COD 1511295", "contact_space_group": "Pnma", "spin": "none, so any magnetic order is left out", "terminating_element": null, "segregated_element": null, "method": "Periodic cells of alternating semiconductor and contact, each with two interfaces and its own orientation of the contact, which takes the strain. The learned potential PET-MAD chose each cell's endings and arrangement. Our DFT code then relaxed all but the semiconductor's middle in r²SCAN (PAW, 480 eV). A barrier joins r²SCAN's Fermi level to the bulk's HSE06 band edges through the electrostatic potential in that middle, with spin–orbit coupling in the valence edge. It and the interface energy are means of the cell's two interfaces. The interface energy is against the bulk semiconductor and the strained contact, whose strain energy is the learned potential's, at the chemical potentials given, which are in the middle of any range that is left free, and against the pure element for any added atoms. That with no reservoir has each cell at the potentials that favour it least, of those that the two crystals allow. A relaxation has settled once its forces are under 0.12 eV/Å and the next step promises under 0.03 eV, or once they are under 0.35 eV/Å and two steps have gained under 0.03 eV.", "check_against_measurements": {"summary": "This method failed its comparison with measurements on such contacts. Against published barriers of 12 compound contacts on Si and Ge, half of them sputtered nitrides and most with one reading, it was 0.30 eV off (root mean square). The difference between two contacts was 0.36 eV off, which is worse than the 0.26 eV of predicting none, and had the right sign in only 7 of 18 pairs that differ by 0.2 eV or more. Three of the nitrides, including the worst miss, had an amorphous layer at the interface, which the calculation lacks, but it fails without them too. SiGe and interface energies are unchecked. So these values are this method's, and aren't known to be a real contact's.", "properties": {}}, "known_limit": "In the comparison with measurements, six of the seven contacts on Ge whose electron barriers were calculated under 0.35 eV measure 0.49 to 0.60 eV. So a low calculated electron barrier on Ge, or a high one for holes, is probably not a real contact's.", "notes": ["every interface is clean and at 0 K; the search lets the outer 3 to 4 Å of each crystal mix, which for a reactive metal can take up most or all of the contact, as that may be only 11 Å thick", "the search is short and can miss the lowest arrangement, and the barriers have no image lowering or band bending", "the k-mesh is shifted to leave out the zone's centre, so states at a band's very edge aren't sampled; a negative barrier means that the Fermi level lies in the band, and its size is rough", "VASP supplied the band edges' small steps from the k-mesh to the true extrema, and the spin–orbit shift"], "caution": "Some of these results are doubtful; see the notes after them.", "electron_barrier_eV": 0.58, "hole_barrier_eV": 0.07, "hse06_band_gap_eV": 0.65, "interface_energy_J_per_m2": 0.26, "interface_energy_with_no_reservoir_J_per_m2": 0.49, "values_are": "means over the cells", "cells_without_a_result": 0, "barrier_standard_error_eV": 0.1, "barrier_standard_error_is": "from the 0.14 eV by which such a contact's cells usually scatter", "chemical_potentials_against_the_elements_eV": {"Ge": 0.0, "Pd": -0.18, "B": -0.55}, "cells": [{"contact_face": "(100)", "contact_strains_percent": [3.5, -2.1], "area_angstrom2": 112.7, "formula": "B29Ge119Pd105", "electron_barrier_eV": 0.59, "hole_barrier_eV": 0.06, "interface_energy_J_per_m2": 0.28, "rough_electron_barriers_at_the_semiconductors_upper_and_lower_faces_from_the_field_in_its_middle_eV": [0.54, 0.65], "k_mesh": [4, 2, 1], "largest_force_eV_per_angstrom": 0.095, "relaxation_settled": true, "thickest_mixed_layer_angstrom": 3.2, "contact_atoms": 134, "contact_atoms_over_3.6_angstrom_from_the_semiconductors": 75, "structure_from_the_learned_potential": {"lattice_angstrom": [[4.013, 8.027, 0.0], [-12.04, 4.013, 0.0], [-2.061, -0.904, 39.579]], "species": ["Pd", "Pd", "Pd", "Pd", "Pd", "Pd", "B", "B", "B", "Pd", "Pd", "B", "Pd", "B", "Pd", "Pd", "Pd", "B", "Pd", "Pd", "Pd", "Pd", "Pd", "Ge", "Pd", "Ge", "Ge", "Ge", "Pd", "Pd", "Pd", "Ge", "Pd", "Pd", "Ge", "Ge", "Pd", "Ge", "Pd", "Pd", "Ge", "Ge", "Ge", "Ge", "Ge", "Ge", "Ge", "Ge", "Ge", "Ge", "Ge", "Ge", "Ge", "Ge", "Ge", "Ge", "Ge", "Ge", "Ge", "Ge", "Ge", "Ge", "Ge", "Ge", "Ge", "Ge", "Ge", "Ge", "Ge", "Ge", "Ge", "Ge", "Ge", "Ge", "Ge", "Ge", "Ge", "Ge", "Ge", "Ge", "Ge", "Ge", "Ge", "Ge", "Ge", "Ge", "Ge", "Ge", "Ge", "Ge", "Ge", "Ge", "Ge", "Ge", "Ge", "Ge", "Ge", "Ge", "Ge", "Ge", "Ge", "Ge", "Ge", "Ge", "Ge", "Ge", "Ge", "Ge", "Ge", "Ge", "Ge", "Ge", "Ge", "Ge", "Ge", "Ge", "Ge", "Ge", "Ge", "Ge", "Ge", "Ge", "Ge", "Ge", "Ge", "Ge", "Ge", "Ge", "Ge", "Ge", "Ge", "Ge", "Ge", "Ge", "Ge", "Ge", "Ge", "Ge", "Ge", "Ge", "Ge", "Ge", "Ge", "Ge", "Pd", "Pd", "Ge", "Pd", "Ge", "Ge", "Pd", "Pd", "Ge", "Pd", "Pd", "Pd", "Pd", "Ge", "Ge", "Pd", "Pd", "Pd", "Pd", "Ge", "B", "B", "Pd", "Pd", "Pd", "Pd", "Pd", "Pd", "B", "B", "B", "Pd", "Pd", "Pd", "Pd", "Pd", "Pd", "Pd", "Pd", "Pd", "Pd", "Pd", "Pd", "B", "B", "B", "Pd", "Pd", "Pd", "Pd", "Pd", "Pd", "B", "B", "B", "Pd", "Pd", "Pd", "Pd", "Pd", "Pd", "Pd", "Pd", "Pd", "Pd", "Pd", "Pd", "B", "B", "B", "Pd", "Pd", "Pd", "Pd", "Pd", "Pd", "B", "B", "B", "Pd", "Pd", "Pd", "Pd", "Pd", "Pd", "Pd", "Pd", "Pd", "Pd", "Pd", "Pd", "B", "B", "B", "Pd", "Pd", "Pd", "Pd", "Pd", "Pd", "B", "B", "B", "Pd", "Pd", "Pd", "Pd", "Pd", "Pd"], "cartesian_positions_angstrom": [[0.442, 3.916, -15.453], [-6.57, 5.423, -15.323], [-9.21, 9.461, -15.361], [-9.052, 4.097, -15.339], [-2.387, 8.106, -15.326], [-3.995, 1.41, -15.277], [-6.908, 9.831, -15.213], [-3.862, 5.736, -15.018], [-1.135, 1.618, -14.984], [-6.514, 2.728, -14.664], [0.314, 6.486, -14.604], [-1.028, 4.879, -14.471], [-9.102, 6.561, -14.248], [-3.786, 9.203, -14.164], [-7.548, 11.469, -14.099], [-4.749, 7.368, -14.001], [-2.216, 3.264, -14.068], [-9.925, 4.683, -13.463], [-7.331, 8.709, -13.45], [1.847, 8.544, -13.434], [-2.24, 6.128, -13.364], [-4.646, 4.635, -13.264], [0.324, 2.094, -13.333], [1.785, 4.61, -13.282], [-5.063, 10.516, -13.062], [-0.697, 8.256, -13.148], [-6.814, 6.341, -13.08], [-6.578, 3.291, -12.277], [-3.028, 8.749, -12.178], [2.909, 6.46, -11.957], [-8.277, 4.933, -11.847], [-0.985, 3.885, -12.015], [0.065, 6.123, -11.712], [-4.424, 2.188, -11.631], [-3.792, 6.103, -11.42], [-0.984, 1.025, -11.407], [-10.783, 4.256, -11.36], [-6.91, 9.815, -11.337], [-5.674, 7.64, -11.178], [-4.923, 10.247, -10.052], [-1.752, 6.038, -9.976], [-2.241, 9.934, -9.906], [-6.945, 5.957, -9.87], [1.716, 6.125, -9.9], [-2.615, 2.046, -9.914], [-9.545, 5.994, -9.841], [-5.885, 8.294, -8.714], [-9.955, 3.923, -8.568], [2.019, 4.065, -8.605], [-6.1, 4.001, -8.563], [-1.99, 4.018, -8.552], [-1.957, 7.978, -8.458], [1.885, 8.093, -8.449], [-7.954, 8.122, -7.23], [-8.017, 12.035, -7.186], [-4.034, 4.06, -7.162], [-4.006, 7.979, -7.128], [0.028, 3.957, -7.131], [-8.016, 3.981, -7.031], [-0.028, 8.025, -6.976], [0.012, 1.967, -5.695], [-0.002, 5.965, -5.664], [-8.01, 6.081, -5.725], [-8.027, 10.062, -5.703], [-4.024, 2.063, -5.673], [-4.025, 6.012, -5.677], [-4.01, 9.983, -5.667], [-6.02, 10.033, -4.257], [-10.033, 6.02, -4.257], [-6.02, 2.007, -4.257], [-6.02, 6.02, -4.257], [2.007, 6.02, -4.257], [-2.007, 2.007, -4.257], [-2.007, 6.02, -4.257], [-10.033, 4.013, -2.838], [-10.033, 8.027, -2.838], [-6.02, 4.013, -2.838], [-6.02, 8.027, -2.838], [2.007, 8.027, -2.838], [-2.007, 4.013, -2.838], [-2.007, 8.027, -2.838], [-4.013, 8.027, -1.419], [-8.027, 4.013, -1.419], [0.0, 8.027, -1.419], [-4.013, 4.013, -1.419], [-8.027, 8.027, -1.419], [0.0, 0.0, -1.419], [0.0, 4.013, -1.419], [-4.013, 10.033, 0.0], [-8.027, 6.02, 0.0], [-4.013, 2.007, 0.0], [-4.013, 6.02, 0.0], [-8.027, 10.033, 0.0], [0.0, 2.007, 0.0], [0.0, 6.02, 0.0], [-2.007, 6.02, 1.419], [-6.02, 2.007, 1.419], [2.007, 6.02, 1.419], [-2.007, 2.007, 1.419], [-6.02, 6.02, 1.419], [-6.02, 10.033, 1.419], [-10.033, 6.02, 1.419], [-2.007, 8.027, 2.838], [-6.02, 4.013, 2.838], [2.007, 8.027, 2.838], [-2.007, 4.013, 2.838], [-6.02, 8.027, 2.838], [-10.033, 4.013, 2.838], [-10.033, 8.027, 2.838], [0.0, 4.013, 4.257], [0.0, 8.027, 4.257], [-8.027, 8.027, 4.257], [0.0, 0.0, 4.257], [-4.013, 4.013, 4.257], [-4.013, 8.027, 4.257], [-8.027, 4.013, 4.257], [-0.018, 6.006, 5.676], [-3.996, 2.029, 5.662], [-8.029, 10.037, 5.699], [0.024, 2.005, 5.674], [-4.014, 6.019, 5.711], [-4.068, 10.039, 5.68], [-8.015, 6.0, 5.702], [-6.038, 2.091, 7.02], [-10.031, 5.936, 7.127], [-1.994, 6.036, 7.142], [1.978, 6.002, 7.104], [-1.98, 2.051, 7.095], [-6.02, 6.01, 7.166], [-6.05, 10.014, 7.185], [-1.929, 8.145, 8.417], [-9.906, 7.96, 8.488], [1.847, 8.055, 8.47], [-2.002, 4.04, 8.609], [-6.069, 3.998, 8.592], [-10.151, 3.975, 8.674], [-6.022, 7.997, 8.619], [-3.9, 8.38, 9.773], [0.145, 3.708, 9.87], [-0.05, 8.438, 9.987], [-4.04, 3.631, 9.933], [-8.068, 3.93, 10.152], [-8.013, 7.912, 10.114], [3.645, 7.623, 10.008], [-10.386, 3.704, 11.369], [-1.559, 5.04, 11.167], [1.034, 5.25, 11.878], [-4.031, 9.988, 11.544], [0.435, 1.902, 11.524], [-3.001, 6.968, 11.601], [-8.544, 9.76, 11.625], [-3.924, 2.078, 11.851], [-6.803, 6.23, 11.936], [-0.062, 7.355, 12.199], [-4.512, 4.883, 12.017], [-9.216, 7.164, 12.352], [-1.388, 0.428, 12.278], [-6.269, 9.474, 12.602], [-6.163, 3.085, 12.898], [-8.268, 4.47, 12.892], [-0.29, 3.628, 13.269], [-4.886, 7.453, 13.147], [-2.281, 8.646, 13.287], [-2.74, 3.78, 13.394], [0.892, 8.731, 13.529], [-8.634, 8.789, 13.615], [-10.872, 5.346, 13.838], [-1.894, 5.998, 13.878], [2.197, 6.36, 14.151], [-4.613, 10.065, 14.282], [-4.327, 2.33, 14.545], [-7.011, 6.411, 14.538], [-9.674, 3.753, 14.632], [-3.102, 7.387, 14.878], [0.458, 2.994, 15.038], [-7.16, 9.125, 15.02], [-9.519, 7.646, 15.102], [-0.08, 7.691, 15.102], [-1.636, 1.031, 15.018], [-4.356, 5.157, 15.006], [-6.71, 3.73, 15.236], [-2.414, 9.083, 16.042], [-9.002, 5.103, 16.027], [0.247, 5.014, 15.847], [-4.823, 7.72, 15.991], [-7.365, 11.666, 15.946], [-2.077, 3.602, 15.891], [1.717, 7.339, 16.22], [-4.942, 3.449, 16.358], [-7.669, 7.359, 16.354], [-2.277, 6.415, 16.702], [-4.957, 10.467, 16.893], [0.384, 2.326, 16.894], [-3.874, 1.741, 17.202], [-6.49, 5.767, 17.211], [2.831, 5.756, 17.02], [-3.871, 8.886, 17.631], [-10.47, 4.731, 17.593], [-1.142, 4.796, 17.466], [-1.408, 0.459, 17.816], [-4.011, 4.547, 17.855], [-6.75, 8.55, 17.87], [0.248, 7.081, 17.836], [-6.382, 3.11, 17.972], [-9.095, 7.136, 17.928], [-4.439, 7.125, 18.733], [-7.131, 11.109, 18.745], [-1.754, 3.074, 18.664], [-2.052, 8.496, 18.756], [-8.718, 4.507, 18.782], [0.622, 4.492, 18.674], [0.882, 8.824, 19.05], [-5.776, 4.857, 19.111], [-8.484, 8.891, 19.082], [-1.815, 5.738, 19.445], [-4.47, 9.768, 19.577], [0.88, 1.727, 19.559], [-4.259, 2.43, 19.913], [-6.947, 6.448, 19.938], [2.373, 6.447, 19.8], [-2.971, 7.297, 20.317], [-9.672, 3.313, 20.325], [-0.302, 3.315, 20.247], [-0.054, 7.67, 20.596], [-6.716, 3.693, 20.689], [-9.404, 7.678, 20.619], [-1.678, 1.074, 20.644], [-4.337, 5.094, 20.664], [-7.034, 9.098, 20.72], [-2.301, 9.104, 21.473], [-9.013, 5.066, 21.477], [0.355, 5.054, 21.39], [-4.718, 7.699, 21.525], [-7.388, 11.717, 21.518], [-2.024, 3.68, 21.464], [1.689, 7.398, 21.784], [-4.959, 3.263, 21.808], [-7.661, 7.358, 21.844], [-2.274, 6.437, 22.248], [-4.942, 10.439, 22.264], [0.422, 2.383, 22.299], [-3.795, 1.73, 22.682], [-6.501, 5.803, 22.689], [2.851, 5.779, 22.496], [-3.696, 8.856, 23.02], [-10.416, 4.874, 23.113], [-0.999, 4.863, 22.97], [-1.399, 0.433, 23.411], [-4.087, 4.554, 23.392], [-6.9, 8.606, 23.586], [0.222, 7.085, 23.375], [-6.396, 3.088, 23.464], [-9.123, 7.048, 23.391]]}, "structure_relaxed_in_r2scan": {"lattice_angstrom": [[4.013, 8.027, 0.0], [-12.04, 4.013, 0.0], [-2.076, -0.915, 39.529]], "species": ["Pd", "Pd", "Pd", "Pd", "Pd", "Pd", "B", "B", "B", "Pd", "Pd", "B", "Pd", "B", "Pd", "Pd", "Pd", "B", "Pd", "Pd", "Pd", "Pd", "Pd", "Ge", "Pd", "Ge", "Ge", "Ge", "Pd", "Pd", "Pd", "Ge", "Pd", "Pd", "Ge", "Ge", "Pd", "Ge", "Pd", "Pd", "Ge", "Ge", "Ge", "Ge", "Ge", "Ge", "Ge", "Ge", "Ge", "Ge", "Ge", "Ge", "Ge", "Ge", "Ge", "Ge", "Ge", "Ge", "Ge", "Ge", "Ge", "Ge", "Ge", "Ge", "Ge", "Ge", "Ge", "Ge", "Ge", "Ge", "Ge", "Ge", "Ge", "Ge", "Ge", "Ge", "Ge", "Ge", "Ge", "Ge", "Ge", "Ge", "Ge", "Ge", "Ge", "Ge", "Ge", "Ge", "Ge", "Ge", "Ge", "Ge", "Ge", "Ge", "Ge", "Ge", "Ge", "Ge", "Ge", "Ge", "Ge", "Ge", "Ge", "Ge", "Ge", "Ge", "Ge", "Ge", "Ge", "Ge", "Ge", "Ge", "Ge", "Ge", "Ge", "Ge", "Ge", "Ge", "Ge", "Ge", "Ge", "Ge", "Ge", "Ge", "Ge", "Ge", "Ge", "Ge", "Ge", "Ge", "Ge", "Ge", "Ge", "Ge", "Ge", "Ge", "Ge", "Ge", "Ge", "Ge", "Ge", "Ge", "Ge", "Ge", "Pd", "Pd", "Ge", "Pd", "Ge", "Ge", "Pd", "Pd", "Ge", "Pd", "Pd", "Pd", "Pd", "Ge", "Ge", "Pd", "Pd", "Pd", "Pd", "Ge", "B", "B", "Pd", "Pd", "Pd", "Pd", "Pd", "Pd", "B", "B", "B", "Pd", "Pd", "Pd", "Pd", "Pd", "Pd", "Pd", "Pd", "Pd", "Pd", "Pd", "Pd", "B", "B", "B", "Pd", "Pd", "Pd", "Pd", "Pd", "Pd", "B", "B", "B", "Pd", "Pd", "Pd", "Pd", "Pd", "Pd", "Pd", "Pd", "Pd", "Pd", "Pd", "Pd", "B", "B", "B", "Pd", "Pd", "Pd", "Pd", "Pd", "Pd", "B", "B", "B", "Pd", "Pd", "Pd", "Pd", "Pd", "Pd", "Pd", "Pd", "Pd", "Pd", "Pd", "Pd", "B", "B", "B", "Pd", "Pd", "Pd", "Pd", "Pd", "Pd", "B", "B", "B", "Pd", "Pd", "Pd", "Pd", "Pd", "Pd"], "cartesian_positions_angstrom": [[0.466, 3.905, -15.446], [-6.531, 5.433, -15.244], [-9.188, 9.438, -15.349], [-9.042, 4.097, -15.292], [-2.407, 8.109, -15.298], [-3.973, 1.397, -15.301], [-6.893, 9.795, -15.154], [-3.879, 5.761, -15.008], [-1.11, 1.609, -14.994], [-6.504, 2.729, -14.576], [0.356, 6.482, -14.588], [-0.992, 4.892, -14.47], [-9.087, 6.567, -14.249], [-3.814, 9.208, -14.149], [-7.568, 11.455, -14.099], [-4.742, 7.36, -13.896], [-2.155, 3.261, -14.073], [-9.94, 4.662, -13.441], [-7.365, 8.699, -13.381], [1.862, 8.569, -13.43], [-2.195, 6.131, -13.337], [-4.504, 4.575, -13.282], [0.351, 2.062, -13.352], [1.814, 4.622, -13.247], [-5.141, 10.45, -13.076], [-0.695, 8.24, -13.172], [-6.851, 6.337, -13.001], [-6.432, 3.398, -12.222], [-2.981, 8.842, -12.172], [2.912, 6.524, -11.908], [-8.316, 4.838, -11.848], [-0.876, 3.91, -12.022], [0.077, 6.172, -11.665], [-4.335, 2.107, -11.642], [-3.788, 6.137, -11.411], [-1.027, 1.123, -11.393], [-10.833, 4.276, -11.334], [-6.922, 9.83, -11.263], [-5.688, 7.662, -11.088], [-4.907, 10.333, -10.035], [-1.744, 6.045, -9.947], [-2.13, 9.868, -9.91], [-6.98, 5.899, -9.916], [1.698, 6.14, -9.859], [-2.64, 2.043, -9.824], [-9.55, 5.988, -9.817], [-5.875, 8.374, -8.691], [-10.027, 3.966, -8.538], [2.004, 4.071, -8.59], [-6.111, 3.958, -8.594], [-2.012, 4.035, -8.535], [-1.961, 7.956, -8.418], [1.882, 8.091, -8.41], [-7.949, 8.093, -7.233], [-8.048, 12.033, -7.141], [-4.056, 4.06, -7.154], [-4.021, 7.985, -7.108], [0.009, 3.957, -7.117], [-8.033, 3.962, -7.059], [-0.032, 8.012, -6.944], [0.011, 1.977, -5.68], [-0.003, 5.956, -5.651], [-8.012, 6.058, -5.734], [-8.03, 10.033, -5.699], [-4.027, 2.062, -5.67], [-4.031, 6.008, -5.667], [-4.014, 9.987, -5.661], [-6.02, 10.033, -4.257], [-10.033, 6.02, -4.257], [-6.02, 2.007, -4.257], [-6.02, 6.02, -4.257], [2.007, 6.02, -4.257], [-2.007, 2.007, -4.257], [-2.007, 6.02, -4.257], [-10.033, 4.013, -2.838], [-10.033, 8.027, -2.838], [-6.02, 4.013, -2.838], [-6.02, 8.027, -2.838], [2.007, 8.027, -2.838], [-2.007, 4.013, -2.838], [-2.007, 8.027, -2.838], [-4.013, 8.027, -1.419], [-8.027, 4.013, -1.419], [0.0, 8.027, -1.419], [-4.013, 4.013, -1.419], [-8.027, 8.027, -1.419], [0.0, 0.0, -1.419], [0.0, 4.013, -1.419], [-4.013, 10.033, 0.0], [-8.027, 6.02, 0.0], [-4.013, 2.007, 0.0], [-4.013, 6.02, 0.0], [-8.027, 10.033, 0.0], [0.0, 2.007, 0.0], [0.0, 6.02, 0.0], [-2.007, 6.02, 1.419], [-6.02, 2.007, 1.419], [2.007, 6.02, 1.419], [-2.007, 2.007, 1.419], [-6.02, 6.02, 1.419], [-6.02, 10.033, 1.419], [-10.033, 6.02, 1.419], [-2.007, 8.027, 2.838], [-6.02, 4.013, 2.838], [2.007, 8.027, 2.838], [-2.007, 4.013, 2.838], [-6.02, 8.027, 2.838], [-10.033, 4.013, 2.838], [-10.033, 8.027, 2.838], [0.0, 4.013, 4.257], [0.0, 8.027, 4.257], [-8.027, 8.027, 4.257], [0.0, 0.0, 4.257], [-4.013, 4.013, 4.257], [-4.013, 8.027, 4.257], [-8.027, 4.013, 4.257], [-0.029, 6.01, 5.663], [-3.997, 2.034, 5.662], [-8.037, 10.031, 5.691], [0.009, 2.004, 5.663], [-4.016, 6.02, 5.704], [-4.058, 10.035, 5.676], [-8.02, 6.003, 5.694], [-6.033, 2.099, 7.021], [-10.047, 5.933, 7.096], [-1.997, 6.056, 7.127], [1.965, 6.018, 7.075], [-1.983, 2.051, 7.089], [-6.024, 6.011, 7.15], [-6.048, 9.979, 7.159], [-1.926, 8.152, 8.419], [-9.937, 7.965, 8.437], [1.858, 8.059, 8.468], [-2.021, 4.06, 8.592], [-6.082, 4.02, 8.586], [-10.166, 3.951, 8.609], [-6.023, 7.972, 8.632], [-3.892, 8.395, 9.783], [0.145, 3.694, 9.885], [-0.038, 8.454, 9.971], [-4.055, 3.683, 9.937], [-8.125, 3.799, 10.062], [-8.071, 7.943, 10.051], [3.712, 7.58, 9.933], [-10.401, 3.705, 11.422], [-1.593, 4.957, 11.172], [1.109, 5.393, 11.666], [-4.049, 9.991, 11.583], [0.507, 1.906, 11.55], [-2.886, 6.994, 11.597], [-8.498, 9.779, 11.595], [-3.858, 2.102, 11.784], [-6.667, 6.18, 12.079], [-0.074, 7.387, 12.19], [-4.414, 4.87, 12.093], [-9.052, 7.139, 12.317], [-1.367, 0.43, 12.252], [-6.279, 9.411, 12.65], [-6.152, 3.122, 12.882], [-8.281, 4.482, 12.948], [-0.098, 3.778, 13.202], [-4.781, 7.442, 13.183], [-2.264, 8.7, 13.325], [-2.566, 3.708, 13.398], [0.908, 8.758, 13.51], [-8.611, 8.803, 13.586], [-10.927, 5.388, 13.876], [-1.942, 6.017, 13.863], [2.13, 6.321, 14.081], [-4.652, 10.092, 14.303], [-4.29, 2.373, 14.497], [-6.978, 6.411, 14.581], [-9.735, 3.775, 14.583], [-3.102, 7.418, 14.885], [0.361, 3.058, 15.039], [-7.18, 9.114, 15.072], [-9.534, 7.63, 15.043], [-0.088, 7.719, 15.092], [-1.607, 0.966, 15.007], [-4.335, 5.152, 15.055], [-6.69, 3.719, 15.249], [-2.424, 9.111, 16.049], [-8.995, 5.085, 15.993], [0.243, 5.052, 15.844], [-4.827, 7.733, 16.005], [-7.355, 11.647, 15.951], [-2.027, 3.577, 15.897], [1.698, 7.295, 16.183], [-4.928, 3.435, 16.334], [-7.702, 7.401, 16.357], [-2.307, 6.431, 16.714], [-4.964, 10.454, 16.917], [0.407, 2.293, 16.865], [-3.869, 1.728, 17.165], [-6.5, 5.772, 17.217], [2.836, 5.731, 17.009], [-3.865, 8.878, 17.64], [-10.442, 4.708, 17.576], [-1.143, 4.843, 17.475], [-1.42, 0.439, 17.799], [-4.014, 4.524, 17.86], [-6.757, 8.532, 17.909], [0.247, 7.067, 17.829], [-6.379, 3.108, 17.984], [-9.091, 7.096, 17.928], [-4.425, 7.111, 18.726], [-7.123, 11.101, 18.738], [-1.736, 3.06, 18.64], [-2.048, 8.485, 18.742], [-8.709, 4.491, 18.773], [0.633, 4.465, 18.645], [0.863, 8.837, 19.016], [-5.774, 4.837, 19.107], [-8.524, 8.882, 19.058], [-1.805, 5.731, 19.45], [-4.467, 9.762, 19.586], [0.876, 1.71, 19.537], [-4.274, 2.439, 19.886], [-6.955, 6.442, 19.93], [2.37, 6.457, 19.784], [-2.964, 7.295, 20.324], [-9.666, 3.319, 20.329], [-0.3, 3.304, 20.235], [-0.056, 7.69, 20.585], [-6.731, 3.704, 20.695], [-9.413, 7.69, 20.616], [-1.688, 1.088, 20.627], [-4.352, 5.107, 20.662], [-7.05, 9.102, 20.715], [-2.328, 9.108, 21.45], [-9.035, 5.064, 21.474], [0.342, 5.062, 21.354], [-4.736, 7.713, 21.516], [-7.394, 11.705, 21.508], [-2.025, 3.696, 21.44], [1.706, 7.379, 21.741], [-4.962, 3.248, 21.787], [-7.667, 7.344, 21.818], [-2.297, 6.436, 22.24], [-4.968, 10.445, 22.294], [0.432, 2.376, 22.274], [-3.791, 1.717, 22.63], [-6.509, 5.795, 22.668], [2.846, 5.762, 22.51], [-3.72, 8.873, 23.02], [-10.417, 4.86, 23.123], [-0.992, 4.865, 22.956], [-1.391, 0.422, 23.369], [-4.097, 4.541, 23.359], [-6.891, 8.597, 23.548], [0.241, 7.058, 23.331], [-6.399, 3.07, 23.436], [-9.108, 7.022, 23.396]]}}, {"contact_face": "(011)", "contact_strains_percent": [3.5, -5.9], "area_angstrom2": 96.6, "formula": "B25Ge95Pd90", "electron_barrier_eV": 0.56, "hole_barrier_eV": 0.09, "interface_energy_J_per_m2": 0.25, "depth_of_the_deepest_atom_whose_bonding_differs_from_the_bulks_angstrom": 4.3, "k_mesh": [6, 2, 1], "largest_force_eV_per_angstrom": 0.059, "relaxation_settled": true, "thickest_mixed_layer_angstrom": 2.5, "contact_atoms": 115, "contact_atoms_over_3.6_angstrom_from_the_semiconductors": 62, "structure_from_the_learned_potential": {"lattice_angstrom": [[4.013, 4.013, 0.0], [-12.04, 12.04, 0.0], [-2.533, 4.127, 37.716]], "species": ["B", "B", "B", "B", "Pd", "Pd", "Pd", "Pd", "B", "B", "Pd", "Pd", "B", "Pd", "Pd", "B", "Pd", "Pd", "Pd", "Ge", "Ge", "Ge", "Pd", "Pd", "Pd", "Pd", "Pd", "Ge", "Pd", "Ge", "Pd", "Pd", "Ge", "Pd", "Pd", "Ge", "Ge", "Ge", "Ge", "Ge", "Ge", "Ge", "Ge", "Ge", "Ge", "Ge", "Ge", "Ge", "Ge", "Ge", "Ge", "Ge", "Ge", "Ge", "Ge", "Ge", "Ge", "Ge", "Ge", "Ge", "Ge", "Ge", "Ge", "Ge", "Ge", "Ge", "Ge", "Ge", "Ge", "Ge", "Ge", "Ge", "Ge", "Ge", "Ge", "Ge", "Ge", "Ge", "Ge", "Ge", "Ge", "Ge", "Ge", "Ge", "Ge", "Ge", "Ge", "Ge", "Ge", "Ge", "Ge", "Ge", "Ge", "Ge", "Ge", "Ge", "Ge", "Ge", "Ge", "Ge", "Ge", "Ge", "Ge", "Ge", "Ge", "Ge", "Ge", "Ge", "Ge", "Ge", "Ge", "Ge", "Ge", "Ge", "Ge", "Ge", "Ge", "Ge", "Pd", "Pd", "Pd", "Pd", "Pd", "Pd", "Pd", "Ge", "Ge", "Pd", "Ge", "Pd", "Pd", "Ge", "Ge", "Ge", "Pd", "Pd", "Pd", "Pd", "Pd", "Pd", "Pd", "Pd", "Pd", "Pd", "Pd", "B", "B", "Pd", "B", "Pd", "B", "Pd", "Pd", "B", "Pd", "Pd", "Pd", "Pd", "B", "B", "B", "B", "Pd", "Pd", "Pd", "Pd", "Pd", "Pd", "Pd", "Pd", "Pd", "Pd", "Pd", "Pd", "Pd", "Pd", "Pd", "Pd", "B", "B", "B", "B", "Pd", "Pd", "Pd", "Pd", "Pd", "Pd", "Pd", "Pd", "B", "B", "B", "B", "Pd", "Pd", "Pd", "Pd", "Pd", "Pd", "Pd", "Pd", "Pd", "Pd", "Pd", "Pd", "Pd", "Pd", "Pd", "Pd"], "cartesian_positions_angstrom": [[-4.3, 11.694, -15.859], [1.204, 5.88, -15.337], [-4.597, 5.813, -15.295], [-10.57, 12.149, -15.336], [-0.357, 1.186, -14.894], [-0.11, 7.716, -14.897], [-6.518, 7.448, -14.797], [-5.716, 13.338, -14.778], [-7.755, 13.529, -14.525], [-0.268, 3.141, -14.379], [-0.234, 5.101, -13.794], [-9.774, 13.602, -13.872], [-1.75, 6.935, -13.678], [-6.475, 10.637, -13.75], [-3.999, 7.161, -13.626], [-5.244, 8.878, -13.622], [-2.036, 9.1, -13.536], [-2.054, 2.731, -13.398], [-7.468, 15.175, -13.334], [-8.901, 11.208, -13.302], [-4.463, 12.006, -13.074], [2.168, 4.16, -12.962], [-2.418, 5.332, -12.128], [-6.194, 7.864, -12.034], [-0.475, 7.358, -12.011], [-4.246, 9.828, -11.857], [0.323, 2.566, -12.061], [-4.724, 5.792, -11.584], [-8.038, 9.866, -11.415], [-7.837, 13.868, -11.272], [-9.709, 12.203, -11.198], [-6.186, 11.952, -11.195], [-1.8, 3.137, -10.851], [0.812, 5.185, -10.838], [3.476, 4.195, -10.821], [-5.955, 9.713, -10.044], [-1.424, 6.152, -10.02], [-2.549, 10.024, -9.947], [1.678, 2.231, -10.04], [-9.769, 9.979, -9.702], [1.908, 4.28, -8.703], [-1.905, 4.177, -8.589], [-2.032, 8.05, -8.587], [-5.995, 11.832, -8.495], [-6.041, 7.884, -8.432], [-10.038, 12.154, -8.529], [-3.986, 4.054, -7.208], [3.929, 4.06, -7.195], [-3.984, 7.947, -7.086], [0.027, 4.031, -7.105], [-8.022, 12.064, -7.108], [-8.031, 8.007, -7.038], [-8.039, 10.053, -5.67], [-8.03, 14.092, -5.709], [-4.006, 5.974, -5.666], [-4.011, 9.985, -5.67], [0.004, 2.009, -5.694], [0.007, 6.063, -5.714], [-2.007, 10.033, -4.257], [-6.02, 10.033, -4.257], [2.007, 6.02, -4.257], [-2.007, 6.02, -4.257], [-6.02, 14.047, -4.257], [2.007, 2.007, -4.257], [-6.02, 8.027, -2.838], [-6.02, 12.04, -2.838], [-2.007, 4.013, -2.838], [-2.007, 8.027, -2.838], [-10.033, 12.04, -2.838], [2.007, 4.013, -2.838], [0.0, 8.027, -1.419], [-4.013, 8.027, -1.419], [4.013, 4.013, -1.419], [0.0, 4.013, -1.419], [-4.013, 12.04, -1.419], [-8.027, 12.04, -1.419], [-4.013, 6.02, 0.0], [-4.013, 10.033, 0.0], [0.0, 2.007, 0.0], [0.0, 6.02, 0.0], [-8.027, 10.033, 0.0], [-8.027, 14.047, 0.0], [2.007, 6.02, 1.419], [-2.007, 6.02, 1.419], [-6.02, 14.047, 1.419], [2.007, 2.007, 1.419], [-2.007, 10.033, 1.419], [-6.02, 10.033, 1.419], [-2.007, 4.013, 2.838], [-2.007, 8.027, 2.838], [-10.033, 12.04, 2.838], [2.007, 4.013, 2.838], [-6.02, 8.027, 2.838], [-6.02, 12.04, 2.838], [4.013, 4.013, 4.257], [0.0, 4.013, 4.257], [-4.013, 12.04, 4.257], [-8.027, 12.04, 4.257], [0.0, 8.027, 4.257], [-4.013, 8.027, 4.257], [0.027, 2.026, 5.686], [-0.0, 6.027, 5.686], [-8.067, 10.033, 5.715], [-8.059, 14.025, 5.691], [-4.007, 6.001, 5.722], [-3.971, 10.038, 5.657], [-10.108, 10.09, 7.125], [-5.98, 10.046, 7.057], [-2.008, 10.035, 7.162], [2.004, 5.912, 7.105], [-1.969, 6.023, 7.16], [1.996, 1.985, 7.185], [-1.558, 3.902, 8.445], [-6.1, 8.067, 8.549], [-2.303, 8.057, 8.642], [2.483, 3.99, 8.657], [-6.169, 11.91, 8.644], [-11.048, 12.629, 9.008], [-4.238, 9.535, 9.55], [-6.239, 14.272, 9.571], [-4.102, 6.74, 9.803], [0.3, 3.097, 9.783], [-1.295, 5.946, 9.852], [1.531, 6.038, 9.977], [-8.15, 8.298, 10.038], [-7.893, 10.799, 10.186], [-3.341, 4.439, 10.451], [-9.28, 12.723, 10.802], [-6.282, 6.966, 10.982], [-1.769, 8.561, 10.948], [2.603, 3.573, 11.21], [-5.514, 10.593, 11.495], [-11.113, 11.184, 11.737], [0.414, 4.582, 11.817], [-4.514, 8.372, 12.164], [0.51, 1.575, 12.201], [-5.787, 13.14, 12.197], [0.087, 6.995, 12.32], [-1.946, 4.953, 12.463], [-7.72, 10.976, 12.745], [-6.167, 6.208, 13.205], [-8.6, 13.835, 13.377], [-2.381, 7.467, 13.658], [2.013, 5.486, 13.612], [-4.64, 11.138, 13.7], [-8.519, 9.216, 13.904], [-2.532, 3.486, 13.969], [-10.238, 11.491, 14.042], [-4.513, 7.378, 14.079], [-0.16, 3.536, 14.033], [1.341, 1.878, 14.022], [-6.393, 8.895, 14.14], [-3.975, 5.173, 14.307], [-8.246, 12.149, 14.488], [-6.326, 12.803, 15.034], [-0.231, 6.537, 15.067], [-3.851, 9.084, 15.248], [2.226, 3.295, 15.288], [-5.72, 10.485, 15.517], [0.172, 4.666, 15.865], [-1.676, 8.552, 15.461], [-7.757, 14.944, 15.565], [-7.958, 10.448, 15.626], [-1.955, 4.313, 15.863], [-5.586, 6.762, 15.83], [0.379, 1.06, 15.652], [-2.776, 6.92, 16.443], [-8.787, 13.042, 16.333], [-4.153, 11.688, 16.426], [1.907, 5.708, 16.571], [-4.453, 4.571, 17.232], [-10.417, 10.669, 17.126], [-5.798, 9.272, 17.248], [0.286, 3.273, 17.373], [-0.646, 5.864, 17.869], [-6.657, 11.867, 17.786], [-3.018, 9.493, 17.901], [3.129, 3.513, 17.896], [-6.91, 7.612, 18.247], [-0.861, 1.607, 18.32], [-2.797, 5.729, 18.26], [-8.789, 11.784, 18.167], [-4.72, 7.098, 18.489], [-10.636, 13.126, 18.451], [-2.258, 3.58, 18.588], [-8.271, 9.606, 18.453], [-4.64, 11.016, 19.399], [1.41, 4.976, 19.43], [-2.161, 7.442, 19.453], [-8.061, 13.429, 19.411], [-4.093, 8.798, 19.68], [1.94, 2.81, 19.595], [0.025, 6.967, 19.703], [-5.958, 12.904, 19.596], [-6.202, 8.701, 20.057], [-0.163, 2.622, 20.077], [-3.877, 5.058, 20.081], [-9.858, 11.056, 20.053], [-1.052, 5.31, 20.647], [-7.097, 11.262, 20.785], [-2.491, 9.956, 20.677], [3.582, 3.917, 20.632], [-2.521, 2.858, 21.545], [-8.72, 8.894, 21.392], [-4.056, 7.518, 21.564], [-9.926, 13.649, 21.403], [1.099, 4.032, 22.12], [-4.941, 10.105, 22.275], [-1.177, 7.827, 22.198], [-7.151, 13.726, 22.264]]}, "structure_relaxed_in_r2scan": {"lattice_angstrom": [[4.013, 4.013, 0.0], [-12.04, 12.04, 0.0], [-2.586, 4.131, 37.653]], "species": ["B", "B", "B", "B", "Pd", "Pd", "Pd", "Pd", "B", "B", "Pd", "Pd", "B", "Pd", "Pd", "B", "Pd", "Pd", "Pd", "Ge", "Ge", "Ge", "Pd", "Pd", "Pd", "Pd", "Pd", "Ge", "Pd", "Ge", "Pd", "Pd", "Ge", "Pd", "Pd", "Ge", "Ge", "Ge", "Ge", "Ge", "Ge", "Ge", "Ge", "Ge", "Ge", "Ge", "Ge", "Ge", "Ge", "Ge", "Ge", "Ge", "Ge", "Ge", "Ge", "Ge", "Ge", "Ge", "Ge", "Ge", "Ge", "Ge", "Ge", "Ge", "Ge", "Ge", "Ge", "Ge", "Ge", "Ge", "Ge", "Ge", "Ge", "Ge", "Ge", "Ge", "Ge", "Ge", "Ge", "Ge", "Ge", "Ge", "Ge", "Ge", "Ge", "Ge", "Ge", "Ge", "Ge", "Ge", "Ge", "Ge", "Ge", "Ge", "Ge", "Ge", "Ge", "Ge", "Ge", "Ge", "Ge", "Ge", "Ge", "Ge", "Ge", "Ge", "Ge", "Ge", "Ge", "Ge", "Ge", "Ge", "Ge", "Ge", "Ge", "Ge", "Ge", "Ge", "Pd", "Pd", "Pd", "Pd", "Pd", "Pd", "Pd", "Ge", "Ge", "Pd", "Ge", "Pd", "Pd", "Ge", "Ge", "Ge", "Pd", "Pd", "Pd", "Pd", "Pd", "Pd", "Pd", "Pd", "Pd", "Pd", "Pd", "B", "B", "Pd", "B", "Pd", "B", "Pd", "Pd", "B", "Pd", "Pd", "Pd", "Pd", "B", "B", "B", "B", "Pd", "Pd", "Pd", "Pd", "Pd", "Pd", "Pd", "Pd", "Pd", "Pd", "Pd", "Pd", "Pd", "Pd", "Pd", "Pd", "B", "B", "B", "B", "Pd", "Pd", "Pd", "Pd", "Pd", "Pd", "Pd", "Pd", "B", "B", "B", "B", "Pd", "Pd", "Pd", "Pd", "Pd", "Pd", "Pd", "Pd", "Pd", "Pd", "Pd", "Pd", "Pd", "Pd", "Pd", "Pd"], "cartesian_positions_angstrom": [[-4.264, 11.726, -15.764], [1.309, 5.902, -15.319], [-4.603, 5.861, -15.266], [-10.53, 12.175, -15.269], [-0.322, 1.262, -14.928], [-0.108, 7.781, -14.914], [-6.421, 7.461, -14.82], [-5.72, 13.361, -14.789], [-7.75, 13.582, -14.511], [-0.252, 3.192, -14.322], [-0.25, 5.162, -13.86], [-9.734, 13.597, -13.762], [-1.745, 6.965, -13.677], [-6.442, 10.581, -13.656], [-3.967, 7.126, -13.551], [-5.198, 8.847, -13.597], [-2.049, 9.116, -13.503], [-2.076, 2.757, -13.41], [-7.468, 15.258, -13.332], [-8.877, 11.203, -13.261], [-4.513, 12.035, -13.013], [2.182, 4.172, -12.974], [-2.372, 5.287, -12.066], [-6.217, 7.853, -12.028], [-0.486, 7.361, -12.023], [-4.27, 9.852, -11.817], [0.281, 2.63, -12.11], [-4.687, 5.78, -11.553], [-8.056, 9.861, -11.365], [-7.878, 14.017, -11.204], [-9.653, 12.23, -11.119], [-6.302, 11.982, -11.114], [-1.827, 3.069, -10.76], [0.726, 5.154, -10.887], [3.433, 4.332, -10.782], [-5.995, 9.709, -10.013], [-1.424, 6.155, -9.958], [-2.536, 10.019, -9.942], [1.564, 2.223, -10.014], [-9.747, 9.916, -9.648], [1.894, 4.25, -8.692], [-1.932, 4.18, -8.552], [-2.037, 8.057, -8.56], [-5.996, 11.772, -8.456], [-6.043, 7.878, -8.427], [-10.043, 12.092, -8.516], [-3.996, 4.049, -7.169], [3.914, 4.057, -7.188], [-3.994, 7.949, -7.072], [0.012, 4.036, -7.08], [-8.025, 12.041, -7.098], [-8.022, 7.997, -7.023], [-8.045, 10.038, -5.66], [-8.026, 14.082, -5.707], [-4.008, 5.98, -5.653], [-4.011, 9.981, -5.662], [0.007, 2.007, -5.688], [0.003, 6.056, -5.697], [-2.007, 10.033, -4.257], [-6.02, 10.033, -4.257], [2.007, 6.02, -4.257], [-2.007, 6.02, -4.257], [-6.02, 14.047, -4.257], [2.007, 2.007, -4.257], [-6.02, 8.027, -2.838], [-6.02, 12.04, -2.838], [-2.007, 4.013, -2.838], [-2.007, 8.027, -2.838], [-10.033, 12.04, -2.838], [2.007, 4.013, -2.838], [0.0, 8.027, -1.419], [-4.013, 8.027, -1.419], [4.013, 4.013, -1.419], [0.0, 4.013, -1.419], [-4.013, 12.04, -1.419], [-8.027, 12.04, -1.419], [-4.013, 6.02, 0.0], [-4.013, 10.033, 0.0], [0.0, 2.007, 0.0], [0.0, 6.02, 0.0], [-8.027, 10.033, 0.0], [-8.027, 14.047, 0.0], [2.007, 6.02, 1.419], [-2.007, 6.02, 1.419], [-6.02, 14.047, 1.419], [2.007, 2.007, 1.419], [-2.007, 10.033, 1.419], [-6.02, 10.033, 1.419], [-2.007, 4.013, 2.838], [-2.007, 8.027, 2.838], [-10.033, 12.04, 2.838], [2.007, 4.013, 2.838], [-6.02, 8.027, 2.838], [-6.02, 12.04, 2.838], [4.013, 4.013, 4.257], [0.0, 4.013, 4.257], [-4.013, 12.04, 4.257], [-8.027, 12.04, 4.257], [0.0, 8.027, 4.257], [-4.013, 8.027, 4.257], [0.028, 2.037, 5.682], [0.016, 6.021, 5.697], [-8.07, 10.036, 5.716], [-8.079, 14.017, 5.68], [-4.004, 6.009, 5.714], [-3.98, 10.035, 5.625], [-10.125, 10.155, 7.1], [-5.965, 9.989, 7.039], [-2.029, 10.043, 7.112], [2.031, 5.872, 7.118], [-1.974, 6.041, 7.164], [1.996, 2.112, 7.182], [-1.559, 3.914, 8.424], [-6.061, 8.016, 8.563], [-2.331, 8.113, 8.638], [2.707, 3.993, 8.721], [-6.09, 11.8, 8.662], [-10.792, 12.264, 8.567], [-4.28, 9.55, 9.58], [-6.159, 14.084, 9.598], [-4.005, 6.714, 9.862], [0.347, 3.18, 9.733], [-1.265, 5.986, 9.837], [1.596, 6.023, 9.895], [-8.08, 8.261, 10.092], [-7.847, 10.801, 10.15], [-3.369, 4.36, 10.409], [-9.371, 12.668, 10.682], [-6.186, 7.021, 11.011], [-1.784, 8.604, 10.95], [2.55, 3.62, 11.265], [-5.516, 10.57, 11.573], [-11.16, 11.154, 11.61], [0.341, 4.631, 11.709], [-4.448, 8.394, 12.233], [0.493, 1.542, 12.147], [-5.846, 13.099, 12.242], [0.058, 6.994, 12.332], [-2.008, 4.99, 12.405], [-7.762, 10.944, 12.702], [-6.149, 6.209, 13.228], [-8.631, 13.808, 13.295], [-2.334, 7.453, 13.699], [1.998, 5.492, 13.615], [-4.611, 11.165, 13.752], [-8.544, 9.255, 13.898], [-2.51, 3.493, 13.919], [-10.302, 11.508, 13.95], [-4.485, 7.348, 14.102], [-0.159, 3.546, 13.888], [1.312, 1.834, 13.962], [-6.399, 8.922, 14.148], [-3.956, 5.161, 14.362], [-8.27, 12.141, 14.427], [-6.34, 12.802, 15.06], [-0.195, 6.533, 15.091], [-3.853, 9.062, 15.249], [2.185, 3.247, 15.241], [-5.739, 10.55, 15.523], [0.297, 4.623, 15.705], [-1.732, 8.613, 15.454], [-7.784, 14.939, 15.549], [-7.998, 10.467, 15.611], [-1.86, 4.3, 15.799], [-5.579, 6.785, 15.84], [0.366, 1.038, 15.628], [-2.78, 6.873, 16.433], [-8.816, 13.031, 16.31], [-4.106, 11.716, 16.434], [1.939, 5.723, 16.561], [-4.468, 4.571, 17.196], [-10.446, 10.684, 17.124], [-5.783, 9.327, 17.232], [0.301, 3.332, 17.328], [-0.636, 5.883, 17.864], [-6.659, 11.881, 17.779], [-2.992, 9.479, 17.894], [3.131, 3.513, 17.865], [-6.878, 7.606, 18.208], [-0.787, 1.588, 18.262], [-2.792, 5.731, 18.256], [-8.772, 11.78, 18.148], [-4.713, 7.137, 18.472], [-10.643, 13.176, 18.42], [-2.268, 3.618, 18.533], [-8.294, 9.633, 18.431], [-4.612, 11.02, 19.362], [1.444, 5.006, 19.388], [-2.162, 7.431, 19.467], [-8.077, 13.445, 19.38], [-4.126, 8.861, 19.653], [1.929, 2.856, 19.591], [0.01, 6.989, 19.648], [-5.987, 12.955, 19.572], [-6.228, 8.73, 20.005], [-0.177, 2.668, 20.007], [-3.901, 5.078, 20.039], [-9.884, 11.092, 20.016], [-1.042, 5.278, 20.6], [-7.119, 11.27, 20.69], [-2.458, 9.984, 20.659], [3.612, 3.948, 20.582], [-2.552, 2.893, 21.487], [-8.771, 8.907, 21.341], [-4.07, 7.614, 21.53], [-9.943, 13.681, 21.37], [1.087, 4.05, 22.105], [-5.002, 10.194, 22.198], [-1.158, 7.803, 22.194], [-7.159, 13.768, 22.242]]}}], "notes_on_the_results": {"notes": ["at hole barriers under 0.02 eV the Fermi level is inside r²SCAN's own valence band, whose holes may hold the barrier up", "in all of its cells the two crystals have mixed, so the interface isn't abrupt: the barrier there is that of the mixed layer found, and not of the contact's own crystal and face, and the interface energy includes the heat of that reaction, as far as this thin cell and short search let it go", "the search could add or remove atoms at the chemical potentials given, as if from a reservoir, and the interface energy includes what that gained; had the two crystals been their only source, with pure elements left over, the same cells would give 0.49 J/m², or less if those elements reacted in turn"]}, "run_times": ["structure search with the learned potential PET-MAD, 2 runs (210 to 253 atoms): 1,072 to 1,384 s each on 16 vCPUs (AMD EPYC).", "r²SCAN relaxation in our DFT code, 2 runs (210 to 253 atoms): 380 to 500 s each on 60 vCPUs (AMD EPYC).", "r²SCAN single point in our DFT code (253 atoms): 1,092 s on 60 vCPUs (Intel Xeon).", "r²SCAN single point in our DFT code (210 atoms): 206 s on 60 vCPUs (AMD EPYC)."]}